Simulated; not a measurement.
{"formula": "Gd2Ti2O7", "space_group": "C2/m", "property": "lattice thermal conductivity", "of": {"temperature_K": 300}, "method": {"name": "harmonic phonons by finite displacements in r²SCAN", "program": "Our DFT code for the forces and phonopy 4.13 for the interpolation, with our own scripts for the force constants and sums", "known_error": "In our tests of r²SCAN, 11 of 136 crystals with a measured structure had an imaginary mode, and in 7 crystals whose lowest mode was at 20i to 73i cm⁻¹, VASP's lay within 9 cm⁻¹ of it."}, "notes": ["Wavevectors q are in the reciprocal axes of the conventional cell.", "The remaining notes are on the crystal's structure and ground state.", "In a wide-gap oxide of Ti, V, Nb, Ta, Mo or W, the gap in r²SCAN is typically 0 to 15% below the measured edge of absorption, by our tests.", "r²SCAN can choose the wrong magnetic order, or give one to a crystal that really has none."], "values": {"conductivity_W_per_m_K": null}, "structure": {"cell": {"a": 6.938, "b": 9.421, "c": 5.216, "beta": 101.39}, "sites": [["Gd", "4g", 0, 0.3078, 0], ["Ti", "4i", 0.2406, 0, 0.4067], ["O", "2c", 0, 0, 0.5], ["O", "4i", 0.4159, 0, 0.7219], ["O", "8j", 0.2366, 0.1607, 0.2117]], "relaxed_in": "r²SCAN", "starting_structure": "a calculated one from the Alexandria database"}, "ground_state": {"method": "r²SCAN", "program": "our DFT code", "energy_above_hull_meV_per_atom": 44, "magnetic_order": "antiferromagnetic"}, "notes_on_the_results": {"notes": ["No conductivity was calculated, since the Boltzmann equation needs every phonon to be real.", "There are imaginary modes at 2 of the 6 wavevectors that were calculated. The lowest calculated mode is 32i cm⁻¹ at q = (1/2, 1/2, 1/2). It has 52% of its kinetic energy on Ti, 33% on O and 15% on Gd. O moves furthest. So the crystal would distort at 0 K, unless zero-point motion prevents it. Heat can make such a structure stable, which harmonic phonons can't show. The interpolation between the waves goes down to 46i cm⁻¹, which may be its own error.", "The remaining notes are on the crystal's structure and ground state.", "The crystal lies 44 meV per atom above another structure of this formula, one from the Materials Project in space group Fd-3m."]}, "run_times": {"this_property": ["Our DFT code, r²SCAN single point, 23 runs (11 atoms, 64 k-points, spin-polarised): 25 to 46 s each on 4 vCPUs (AMD EPYC), summing to 13 min.", "Our DFT code, r²SCAN single point, 67 runs (22 atoms, 32 k-points, spin-polarised): 18 to 31 s each on 16 vCPUs (AMD EPYC), summing to 26 min.", "Our DFT code, PBEsol single point, 2 runs (11 atoms, spin-polarised): 14 s (60 k-points) and 39 s (240 k-points) on 4 vCPUs (AMD EPYC).", "Our DFT code, PBEsol relaxation (11 atoms, 60 k-points, spin-polarised, 6 steps): 22 s on 4 vCPUs (AMD EPYC).", "Our DFT code, PBEsol single point with band energies, 2 runs (11 atoms, 240 k-points, spin-polarised): 16 s (bands at 21 k-points) and 24 s (bands at 130 k-points) on 16 vCPUs (AMD EPYC).", "Our DFT code, PBEsol DFPT permittivity and Born charges with their ground state (11 atoms, 60 k-points, spin-polarised): 77 s on 16 vCPUs (AMD EPYC).", "phonopy, phonon spectrum and thermal properties from given force constants (11 atoms): 4 s on 4 vCPUs (AMD EPYC).", "phonopy, phonon density of states from given force constants (11 atoms): 2 s on 4 vCPUs (AMD EPYC).", "Together these used 8.4 vCPU-hours."]}}